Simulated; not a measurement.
{"formula": "Rb2Se5", "space_group": "P2_12_12_1", "property": "spin–orbit splittings at the band edges", "method": {"name": "r²SCAN with spin–orbit coupling", "program": "dft", "known_error": "In our tests on 11 semiconductors with no atom heavier than tellurium, r²SCAN's split-off energies were typically 5% under the measured ones (in Carrier and Wei, arXiv:cond-mat/0403409), while its gaps are usually too narrow, and its spin splittings have had only one test against measurement (Sakano et al., arXiv:1205.3005)."}, "notes": ["The bands, and so the gap, were made self-consistent with spin–orbit coupling, with no atom moved.", "Coordinates of k are in the reciprocal axes of the conventional cell."], "caution": "The crystal's structure or ground state is in some doubt; see the notes after the results.", "structure": {"cell": {"a": 6.813, "b": 7.134, "c": 18.022}, "sites": [["Rb", "4a", 0.0895, 0.2448, 0.1595], ["Rb", "4a", 0.1143, 0.4152, 0.5101], ["Se", "4a", 0.0371, 0.624, 0.7958], ["Se", "4a", 0.0742, 0.747, 0.163], ["Se", "4a", 0.0781, 0.361, 0.8752], ["Se", "4a", 0.0975, 0.9212, 0.5158], ["Se", "4a", 0.2476, 0.8587, 0.8473]], "relaxed_in": "r²SCAN+rVV10", "starting_structure": "a measured one from the Crystallography Open Database"}, "values": {"r²SCAN_gap_without_the_coupling_eV": 1.1, "r²SCAN_gap_with_the_coupling_eV": 1.06, "valence_top_at": "near k = (0.04, 0, 0)", "conduction_bottom_at": "near k = (0, 0.21, 0)", "valence_spin_splitting_meV": 17, "valence_spin_splitting_coefficient_α_eV_Å": 0.23, "conduction_spin_splitting_meV": 26}, "ground_state": {"method": "r²SCAN+rVV10", "program": "dft", "energy_above_hull_meV_per_atom": 0, "magnetic_order": "none"}, "notes_on_the_results": {"notes": ["Without the coupling, neither edge is a threefold level that lies clear of the other bands, so no split-off energy is given.", "Spins at the valence edge: the band's two branches lie 17 meV apart. The edge lies 0.038 Å⁻¹ from Γ, where time reversal makes them meet, and 3.8 meV higher than the band there. Near Γ they part by 2αk, with a linear coefficient α of 0.23 eV Å along [1 0 0], 0.19 along [0 1 0], and 0.12 at right angles to both. The spins point towards the point or away from it, in a radial pattern, one way where k lies along [0 1 0] and the other way where it lies across that. Their component along any one axis makes up at most 51% of their squared length, with each direction of k weighted by its splitting squared. Rashba's pattern makes up 0% of the spins' squared length, with the same weights.", "Spins at the conduction edge: the band's two branches lie 26 meV apart. The edge lies 0.183 Å⁻¹ from Γ, where time reversal makes them meet, and 38 meV lower than the band there. That is more than the splitting, so the edge has been moved by something else, and no linear coefficient describes it. Close to Γ the band's branches part by 2αk, with α of 0.14 eV Å across [0 0 1] and 0.06 along it, which doesn't count as the edge's.", "The remaining notes are on the crystal's structure and ground state.", "At its size, the gap in r²SCAN+rVV10 is typically 20 to 40% too narrow, by our tests, and can be under half the real one."]}, "run_times": {"this_property": ["r²SCAN single point (28 atoms, 12 k-points): 29 s on 4 vCPUs (AMD EPYC).", "r²SCAN single point (28 atoms, 50 k-points): 30 s on 16 vCPUs (AMD EPYC).", "r²SCAN single point with band energies, 3 runs (28 atoms, 12 k-points): from 25 s (bands at 19 k-points) to 50 s (bands at 28 k-points) on 16 vCPUs (AMD EPYC), summing to 2.0 min.", "r²SCAN+SOC single point with band energies (28 atoms, 12 k-points, with a search for the band edges over many further k-points): 6.3 min on 16 vCPUs (AMD EPYC).", "Together these used 2.4 vCPU-hours."]}}